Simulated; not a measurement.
{"formula": "MgFeBr4", "space_group": "C2/m", "property": "electric field gradients and quadrupole couplings", "method": {"name": "r²SCAN+U+rVV10 (U = 2.5 eV on Fe)", "program": "dft", "known_error": "In our tests on 74 crystals, none a known magnet or with a U, 83 quadrupole couplings lay typically 10% from the measured ones, but small ones can be far off, and in four salts with nearly degenerate d orbitals Fe's Mössbauer splittings were mostly 1.6 to 3 times too large."}, "notes": ["The gradients are for atoms at rest. Vzz is the tensor's principal value of largest size. A coupling is the size of eQVzz/h, for the isotope's tabulated quadrupole moment Q (Stone, IAEA, INDC(NDS)-0833, 2021). A site's number counts its element's sites in the structure's order.", "The gradients are those of the magnetic state, whose order, uneven filling of the orbitals or slight distortion can give a site a gradient or an asymmetry that the structure's symmetry forbids. Where it makes a site's atoms differ, the largest is given. An NQR line leaves out the hyperfine field of that order, which would split it.", "The remaining notes are on the crystal's structure and ground state.", "In our tests on five chlorides and bromides, the gap in r²SCAN with a U was up to 1.5 eV too narrow.", "r²SCAN+U+rVV10 can choose the wrong magnetic order, or give one to a crystal that really has none.", "With a U, an order of the d orbitals can distort a crystal far more than it really does."], "caution": "The crystal's structure or ground state is in some doubt; see the notes after the results.", "structure": {"cell": {"a": 6.613, "b": 3.777, "c": 12.706, "beta": 100.27}, "sites": [["Mg", "2a", 0, 0, 0], ["Fe", "2d", 0, 0.5, 0.5], ["Br", "4i", 0.2059, 0, 0.6186], ["Br", "4i", 0.3744, 0, 0.1208]], "relaxed_in": "r²SCAN+U+rVV10 (U = 2.5 eV on Fe)", "starting_structure": "a calculated one, made by putting other elements into a structure from the Materials Project or the Crystallography Open Database and relaxing it with the learned potential PET-OMat"}, "values": {"sites": {"Mg": {"Vzz_1e21_V_per_m2": 0.113, "asymmetry": 0.01, "isotope": "25Mg", "quadrupole_coupling_size_MHz": 0.542, "highest_NQR_line_MHz": 0.163}, "Fe": {"Vzz_1e21_V_per_m2": 20.3, "asymmetry": 0.07}, "Br1": {"Vzz_1e21_V_per_m2": -4.98, "asymmetry": 0.41, "Vzz_axis": "along c", "isotope": "79Br", "quadrupole_coupling_size_MHz": 37.2, "highest_NQR_line_MHz": 19.1}, "Br2": {"Vzz_1e21_V_per_m2": -2.42, "asymmetry": 0.29, "Vzz_axis": "at 58° to its shortest bond (to Mg)", "isotope": "79Br", "quadrupole_coupling_size_MHz": 18.0, "highest_NQR_line_MHz": 9.14}}}, "ground_state": {"method": "r²SCAN+U+rVV10", "program": "dft", "energy_above_hull_meV_per_atom": 1, "magnetic_order": "ferromagnetic", "kind_of_order_is_decided_in_this_method": false}, "notes_on_the_results": {"notes": ["By Löwdin's projections, Br1's p orbital along the axis of Vzz holds 1.88 electrons, and the two across it 1.84 each on average; Br2's p orbital along the axis of Vzz holds 1.91 electrons, and the two across it 1.89 each on average. These counts move charge from anions to cations, so they compare only between sites with like neighbours, and to about 0.03 electron. In our tests an imbalance of under 0.2 electron followed the gradient poorly.", "The remaining notes are on the crystal's structure and ground state.", "The crystal's structure is within 0.1 Å of space group R-3m.", "The crystal's relaxation began in space group R-3m with 6 atoms in the primitive cell, and didn't keep that symmetry.", "The magnetic order is undecided, since the lowest states are too close to rank with confidence.", "The electrons with a U may settle in several states, and this is the lowest that a search found in this cell."]}, "run_times": {"this_property": ["r²SCAN+U+rVV10 single point with electric field gradients (6 atoms, 240 k-points, spin-polarised): 9 s on 16 vCPUs (AMD EPYC).", "r²SCAN+U+rVV10 single point (6 atoms, 240 k-points, spin-polarised): 16 s on 16 vCPUs (AMD EPYC).", "Together these used 6.7 vCPU-minutes."]}}